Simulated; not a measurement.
{"formula": "CaMg30TiO32", "space_group": "P4/mmm", "property": "Bader charges", "method": {"name": "r²SCAN+U (U = 1.4 eV on Ti), with Bader's analysis of the density", "program": "our DFT code", "known_error": "In our tests on over 100 crystals, our DFT code's and VASP's mean charges of an element differed by 0.01 e in the median, and by about 0.3 e at most, in perchlorates, where our DFT code's match a calculation with all the electrons."}, "notes": ["Sites are numbered by element in the order of the structure's list, and are given only where an element's atoms differ by 0.05 e or more.", "A Bader charge is not an oxidation state: in a salt it's usually smaller, and in an alloy it also counts how the atoms share the space.", "Our own script averages the atoms' charges, and gives any maximum of the density on a bond between two like atoms of a non-metal or metalloid to those atoms.", "The remaining notes are on the crystal's structure and ground state.", "In our tests on oxides, the gap in r²SCAN with a U missed measured ones by 0.5 eV on average, and was about as often too wide as too narrow.", "r²SCAN+U can choose the wrong magnetic order, or give one to a crystal that really has none."], "caution": "The crystal's structure or ground state is in some doubt; see the notes after the results.", "structure": {"cell": {"a": 8.473, "c": 8.486}, "sites": [["Ca", "1a", 0, 0, 0], ["Mg", "1c", 0.5, 0.5, 0], ["Mg", "1d", 0.5, 0.5, 0.5], ["Mg", "2e", 0, 0.5, 0.5], ["Mg", "2f", 0, 0.5, 0], ["Mg", "4j", 0.2532, 0.2532, 0], ["Mg", "4k", 0.2509, 0.2509, 0.5], ["Mg", "8s", 0.2547, 0, 0.2517], ["Mg", "8t", 0.2506, 0.5, 0.2504], ["Ti", "1b", 0, 0, 0.5], ["O", "2g", 0, 0, 0.2565], ["O", "2h", 0.5, 0.5, 0.2503], ["O", "4i", 0, 0.5, 0.2511], ["O", "4l", 0.2631, 0, 0], ["O", "4m", 0.2591, 0, 0.5], ["O", "4n", 0.2524, 0.5, 0], ["O", "4o", 0.2515, 0.5, 0.5], ["O", "8r", 0.2498, 0.2498, 0.25]], "relaxed_in": "r²SCAN+U (U = 1.4 eV on Ti)", "starting_structure": "a calculated one from the Alexandria database"}, "values": {"mean_charges_e": {"Ca": 1.47, "Mg": 1.74, "Ti": 1.52, "O": -1.73}, "charges_of_unlike_sites_e": {"O1": -1.65, "O2": -1.74, "O3": -1.74, "O4": -1.7, "O5": -1.71, "O6": -1.74, "O7": -1.74, "O8": -1.74}, "mean_basin_volumes_Å3": {"Ca": 9.7, "Mg": 4.5, "Ti": 9.5, "O": 14.2}}, "ground_state": {"method": "r²SCAN+U", "program": "our DFT code", "energy_above_hull_meV_per_atom": 33, "magnetic_order": "ferromagnetic", "kind_of_order_is_decided_in_this_method": false}, "notes_on_the_results": {"notes": ["The remaining notes are on the crystal's structure and ground state.", "The lowest calculated mixture of competing phases rests on the fitted energy of Ti, with which that metal's compounds are usually off by 0.1 eV for each of its atoms, and seldom by over 0.3. Alloys and other metal-rich compounds of Ti are left out in r²SCAN+U, and one of them might lower the mixture.", "The magnetic order is undecided, since the lowest states are too close to rank with confidence. The spins lie 8.5 Å or more apart and hardly couple, so they would be paramagnetic at all but the lowest temperatures."]}, "run_times": {"this_property": ["Our DFT code, r²SCAN+U single point with Bader charges (64 atoms, 108 k-points, spin-polarised): 66 s on 16 vCPUs (AMD EPYC)."]}}